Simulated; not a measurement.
{"formula": "Rh4PdPt2", "space_group": "R-3m", "property": "electric field gradients and quadrupole couplings", "method": {"name": "r²SCAN", "program": "our DFT code", "known_error": "These runs use our DFT code's usual PAW data, as the ground state did."}, "notes": ["The gradients are for atoms at rest. Vzz is the tensor's principal value of largest size. A coupling is the size of eQVzz/h, for the isotope's tabulated quadrupole moment Q (Stone, IAEA, INDC(NDS)-0833, 2021). A site's number counts its element's sites in the structure's order.", "Spin–orbit coupling is left out, which can move the gradients at and beside Pt. In our tests it moved some heavy elements' by next to nothing, and Bi's in Bi₂Se₃ by over half.", "We haven't compared a gradient at Pt with measurement, so the known error doesn't cover it.", "The gradients are those of the magnetic state, whose order, uneven filling of the orbitals or slight distortion can give a site a gradient or an asymmetry that the structure's symmetry forbids. Where it makes a site's atoms differ, the largest is given. An NQR line leaves out the hyperfine field of that order, which would split it.", "The remaining notes are on the crystal's structure and ground state.", "The magnetic orders were compared without spin–orbit coupling, which is strong on Rh, and can change which is lowest."], "caution": "Some of these results are doubtful; see the notes after them.", "values": {"sites": {"Rh1": {"Vzz_1e21_V_per_m2": 0.49, "asymmetry": 0.0}, "Rh2": {"Vzz_1e21_V_per_m2": -2.03, "asymmetry": 0.0}, "Pd": {"Vzz_1e21_V_per_m2": 4.18, "asymmetry": 0.0, "isotope": "105Pd", "quadrupole_coupling_size_MHz": 66.7, "highest_NQR_line_MHz": 20.0}, "Pt": {"Vzz_1e21_V_per_m2": 4.2, "asymmetry": 0.0, "Vzz_axis": "along c"}}}, "structure": {"cell": {"a": 2.728, "c": 46.787}, "sites": [["Rh", "6c", 0, 0, 0.1439], ["Rh", "6c", 0, 0, 0.2857], ["Pd", "3a", 0, 0, 0], ["Pt", "6c", 0, 0, 0.429]], "relaxed_in": "r²SCAN", "starting_structure": "a calculated one from the Alexandria database"}, "ground_state": {"method": "r²SCAN", "program": "our DFT code", "energy_above_hull_meV_per_atom": 50, "magnetic_order": "ferromagnetic", "kind_of_order_is_decided_in_this_method": false}, "notes_on_the_results": {"notes": ["By Löwdin's projections in our DFT code, Pt's d orbitals hold 8.88 electrons, and dxy + dx²−y² − (dxz + dyz)/2 − dz² is +0.01, with z along the axis of Vzz. These counts move charge from anions to cations, so they compare only between sites with like neighbours, and to about 0.03 electron. A positive imbalance makes Vzz more positive, but uneven p orbitals, which aren't counted, often outweigh it.", "The gradient at Pd and Pt is what is left of large parts that cancel. In our repeats of gradients over 0.3 × 10²¹ V/m² that passed our other checks, our DFT code's and VASP's sizes differed by over a quarter at 3 of 36 sites of Pd.", "At Rh1, Rh2 and Pd, a coarser mesh of k-points may change the gradient by up to a quarter, or by 0.04 × 10²¹ V/m² where it is small.", "The remaining notes are on the crystal's structure and ground state.", "The magnetic order is undecided, since the lowest states are too close to rank with confidence. DFT often gives a metal weak moments that the real one lacks, so this one's may not be real."]}, "run_times": {"this_property": ["Our DFT code, r²SCAN single point with electric field gradients (7 atoms, 4,096 k-points, spin-polarised): 1.8 min on 16 vCPUs (Intel Xeon).", "Our DFT code, r²SCAN single point with electric field gradients on a coarser k-mesh as a check (7 atoms, 2,700 k-points, spin-polarised): 86 s on 16 vCPUs (Intel Xeon).", "Our DFT code, r²SCAN single point (7 atoms, 1,250 k-points, spin-polarised): 43 s on 16 vCPUs (AMD EPYC).", "Together these used 63 vCPU-minutes."]}}